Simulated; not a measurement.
{"formula": "Gd2ICl5", "space_group": "Pm", "property": "effective masses", "method": {"name": "r²SCAN+rVV10 without spin–orbit coupling or phonons, as the bare bands' conductivity masses, averaged over each edge's carriers at 300 K", "program": "The DFT code and BoltzTraP2 26.3.1"}, "notes": ["A carrier's mass is the harmonic mean over directions.", "The distance to the next band is the least at one k-point, among the states within 0.1 eV of the edge.", "A density-of-states mass is that of one band with both spins which would hold as many carriers.", "Spin–orbit coupling on its heavy atoms can change the masses markedly.", "The moments are held in their order, which a real crystal may have lost at 300 K. Another order, even of nearly the same energy, can halve or double a heavy mass.", "Values are capped at 50 mₑ. A heavier mass is only rough, and the interpolation's noise can make it far too light.", "Coordinates of k are in the reciprocal axes of the conventional cell.", "The remaining notes are on the crystal's structure and ground state.", "The gap of a halide in r²SCAN+rVV10 is typically 25 to 35% too narrow, by our tests.", "With spin–orbit coupling a gap in r²SCAN+rVV10 is usually too narrow, so it needn't be nearer the real one than the gap without.", "r²SCAN+rVV10 can choose the wrong magnetic order, or give one to a crystal that really has none."], "caution": "Some of these results are doubtful; see the notes after them.", "structure": {"cell": {"a": 7.42, "b": 4.001, "c": 7.808, "beta": 112.18}, "sites": [["Gd", "1a", 0, 0, 0], ["Gd", "1b", 0.389, 0.5, 0.7042], ["I", "1a", 0.4316, 0, 0.4142], ["Cl", "1a", 0.1116, 0, 0.652], ["Cl", "1a", 0.5914, 0, 0.949], ["Cl", "1b", 0.2686, 0.5, 0.0112], ["Cl", "1b", 0.7978, 0.5, 0.7491], ["Cl", "1b", 0.9589, 0.5, 0.2231]], "relaxed_in": "r²SCAN+rVV10", "starting_structure": "a calculated one, made by putting other elements into a structure from the Materials Project or the Crystallography Open Database and relaxing it with the learned potential PET-OMat"}, "values": {"electron_mass_mₑ": "over 50", "electron_masses_by_direction_mₑ": {"along b": "over 50", "at 8° from a": "over 50", "at 8° from the normal to the ab plane": "over 50"}, "electron_density_of_states_mass_mₑ": 24, "effective_density_of_conduction_states_at_300_K_per_cm3": 2.9e+21, "conduction_bottom_at": "zone-boundary point k = (0, 0.5, 0)", "distance_to_the_next_conduction_band_of_its_spin_eV": 0.02, "distance_to_the_conduction_bottom_of_the_other_spin_eV": 0.62, "hole_mass_mₑ": 1.4, "hole_masses_by_direction_mₑ": {"along b": 0.48, "at 3° from the normal to the ab plane": 18, "at 3° from a": "over 50"}, "hole_density_of_states_mass_mₑ": 3.9, "effective_density_of_valence_states_at_300_K_per_cm3": 1.9e+20, "valence_top_at": "zone-boundary point k = (0.5, 0, −0.5)", "distance_to_the_next_valence_band_of_its_spin_eV": 0.1, "distance_to_the_valence_top_of_the_other_spin_eV": 0.02}, "ground_state": {"method": "r²SCAN+rVV10", "program": "dft", "energy_above_hull_meV_per_atom": 23, "magnetic_order": "ferromagnetic", "kind_of_order_is_decided_in_this_method": false}, "notes_on_the_results": {"notes": ["Electrons, whose edge lies at the zone-boundary point k = (0, 0.5, 0): 79 mₑ along b, 230 at 8° from a and 550 at 8° from the normal to the ab plane, with a harmonic mean of 160. Their density-of-states mass, that of one band with both spins which would hold as many carriers as all their valleys do, is 23.8 mₑ. At the edge's own wavevector, the next band of its spin lies 0.02 eV higher. Among the states within 0.1 eV of the edge, that vertical distance is no smaller. The other spin's edge lies about 0.62 eV higher.", "Holes, whose edge lies at the zone-boundary point k = (0.5, 0, −0.5): 0.48 mₑ along b, 18.1 at 3° from the normal to the ab plane and 68 at 3° from a, with a harmonic mean of 1.38. Their density-of-states mass, that of one band with both spins which would hold as many carriers as all their valleys do, is 3.90 mₑ. At the edge's own wavevector, the next band of its spin lies 0.20 eV lower. Among the states within 0.1 eV of the edge, that vertical distance falls to about 0.10 eV. The other spin's edge lies about 0.02 eV lower.", "HSE06 puts the conduction bottom at Γ, so the electrons' masses may differ from these.", "The conduction bottom is probably gadolinium's empty 4f level, as it chiefly was in 161 of the 162 similar crystals with such heavy electrons whose edges we analysed. The electrons' masses then depend strongly on where that level falls, and in one repeat a second code's was nearly three times as heavy.", "The remaining notes are on the crystal's structure and ground state.", "The crystal's relaxation moved far from the starting structure.", "The crystal's strongest bonds, judged by their lengths, formed layers before its relaxation, and now form a three-dimensional network.", "The magnetic order is undecided, since the lowest states are too close to rank with confidence."], "on_the_method": {"known_error": "We have no test on magnets or on bands as narrow as its electrons', whose masses depend strongly on the functional, and whose real carriers often hop as small polarons."}}, "run_times": {"this_property": ["r²SCAN+rVV10 single point with band energies, 5 runs (8 atoms, 288 k-points, spin-polarised): from 28 s (bands at 78 k-points) to 49 s (bands at 320 k-points) on 16 vCPUs (Intel Xeon), summing to 3.2 min.", "BoltzTraP2, band interpolation and Boltzmann transport (8 atoms, 20 bands, 560 irreducible k-points): 11 s on 4 vCPUs (Intel Xeon).", "Together these used 52 vCPU-minutes."]}}